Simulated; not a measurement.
{"formula": "Y2PtGe6", "space_group": "Amm2", "property": "plasma frequency and Fermi velocity", "method": {"name": "r²SCAN", "program": "The DFT code and BoltzTraP2 26.3.1", "known_error": "In our tests on 28 metals, its plasma frequencies missed the measured ones by 13% in the median and were mostly too high, most of all in the magnets Fe and FeSn, at 1.7 and 2.6 times the measured."}, "notes": ["BoltzTraP2 interpolated the bands from 1440 irreducible k-points. The sums over the Fermi surface are at 300 K, without spin–orbit coupling. The plasma frequency is Drude's, unscreened. All electrons are taken to have one mean free path λ, which isn't calculated. Correlations that make electrons heavier are left out."], "caution": "The crystal's structure or ground state is in some doubt; see the notes after the results.", "structure": {"cell": {"a": 4.097, "b": 4.036, "c": 21.906}, "sites": [["Y", "2a", 0, 0, 0], ["Y", "2a", 0, 0, 0.3367], ["Pt", "2b", 0.5, 0, 0.5574], ["Ge", "2a", 0, 0, 0.622], ["Ge", "2a", 0, 0, 0.7346], ["Ge", "2b", 0.5, 0, 0.1231], ["Ge", "2b", 0.5, 0, 0.236], ["Ge", "2b", 0.5, 0, 0.4472], ["Ge", "2b", 0.5, 0, 0.8779]], "relaxed_in": "r²SCAN", "starting_structure": "a calculated one from the Alexandria database"}, "values": {"plasma_frequency_eV": 4.1, "rms_fermi_velocity_1e5_m_per_s": 7.61, "resistivity_times_mean_free_path_1e-16_ohm_m2": 23.8, "lowest_plasma_frequency_eV": 2.41, "highest_plasma_frequency_eV": 5.07, "resistivity_times_mean_free_path_along_best_axis_1e-16_ohm_m2": 16.1, "resistivity_times_mean_free_path_along_worst_axis_1e-16_ohm_m2": 55.3}, "ground_state": {"method": "r²SCAN", "program": "dft", "energy_above_hull_meV_per_atom": 94, "magnetic_order": "none"}, "notes_on_the_results": {"notes": ["The plasma frequency is 5.07 eV along b, 4.35 along a and 2.41 along c, with a root mean square of 4.10. On their own k-mesh, these sums have 0.22 states per eV and atom at the Fermi level.", "The resistivity times λ is 16.1 × 10⁻¹⁶ Ω m² along b, 21.8 along a and 55.3 along c, with a harmonic mean of 23.8.", "The remaining notes are on the crystal's structure and ground state.", "The crystal lies 94 meV per atom above another structure of this formula, one built by analogy with a form of Dy₂PdGe₆, in space group Cmce."]}, "run_times": {"this_property": ["r²SCAN single point with band energies, 7 runs (9 atoms, 240 k-points): from 12 s (bands at 96 k-points) to 54 s (bands at 1,440 k-points) on 16 vCPUs (Intel Xeon), summing to 3.5 min.", "BoltzTraP2, band interpolation and Boltzmann transport, 4 runs (9 atoms, 4 bands): from 5 s (96 irreducible k-points) to 12 s (1,440 irreducible k-points) on 4 vCPUs (AMD EPYC), summing to 28 s.", "Together these used 58 vCPU-minutes."]}}